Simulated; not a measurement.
{"formula": "Sc3Rh5B2", "space_group": "P4/mbm", "property": "relaxed structure and formation energy", "method": {"name": "r²SCAN", "program": "dft", "known_error": "On alloys and other crystals with few anions or none in our tests, it missed measured formation enthalpies by 0.05 eV per atom and volumes by 1.5% on average. Its competing phases and elements may have used one too. Put on one zero, their energies agreed within 0.13 meV per atom in nine of ten, but about one magnetic run in fifty ended in another state."}, "notes": ["A learned potential took the relaxation's first steps, and DFT finished it. No distortion of lower symmetry was looked for, except any that an order of spins or orbitals brings, so the crystal may be unstable against one.", "The hull is built from a list of measured and predicted phases of these elements, in the same method. Most of those were relaxed by a learned potential and then loosely by DFT, which in a few left the potential's cell as it was.", "In our tests the cohesive energies of 22 transition metals missed by 0.4 eV per atom on average, and a compound carries its elements' errors in proportion.", "The states at the Fermi level are averaged over about 0.1 eV.", "A label such as Sc1 counts that element's sites, in the structure's order.", "The formation energy is relative to hcp Sc (ferromagnetic in r²SCAN, unlike the real metal; the moments lower it by about 40 meV per atom), fcc Rh and α-rhombohedral B.", "Our list of phases has no other structure of this formula, so none was compared."], "structure": {"cell": {"a": 9.447, "c": 3.091}, "sites": [["Sc", "2a", 0, 0, 0], ["Sc", "4g", 0.1747, 0.6747, 0], ["Rh", "2c", 0, 0.5, 0.5], ["Rh", "8j", 0.0714, 0.2231, 0.5], ["B", "4g", 0.3772, 0.8772, 0]], "relaxed_in": "r²SCAN", "before_relaxation": {"source": "a measured one from the Crystallography Open Database", "space_group": "P4/mbm", "cell": {"a": 9.419, "c": 3.085}, "sites": [["Sc", "2a", 0, 0, 0], ["Sc", "4g", 0.175, 0.675, 0], ["Rh", "2c", 0, 0.5, 0.5], ["Rh", "8j", 0.0711, 0.2223, 0.5], ["B", "4g", 0.3777, 0.8777, 0]]}}, "values": {"formation_energy_eV_per_atom": -0.943, "energy_above_hull_meV_per_atom": 0, "cohesive_energy_eV_per_atom": 6.11, "band_gap_eV": 0.0, "states_at_fermi_level_per_eV_per_atom": 0.36, "unenhanced_sommerfeld_coefficient_mJ_per_K2_per_mol_of_atoms": 0.84, "density_g_per_cm3": 8.08, "volume_Å3_per_atom": 13.79, "magnetic_order": "none", "dimensions_of_bonding": 3, "is_polar": false, "nearest_neighbours_Å": {"Rh–B": 2.18, "Sc–Rh": 2.7, "Sc–B": 2.71}, "neighbours": {"Sc1": "8 Rh at 2.70 Å and 6 Sc (2 at 3.09 and 4 at 3.49 Å)", "Sc2": "3 B (1 at 2.71 and 2 at 2.85 Å), 10 Rh (2 at 2.80, 4 at 2.89 and 4 at 2.95 Å) and 4 Sc (2 at 3.09 and 2 at 3.49 Å)", "Rh1": "4 B at 2.25 Å, 6 Rh (4 at 2.70 and 2 at 3.09 Å) and 4 Sc at 2.80 Å", "Rh2": "2 B at 2.18 Å (90° apart), 6 Sc (2 at 2.70, 2 at 2.89 and 2 at 2.95 Å) and 6 Rh (2 at 2.70 to 2.75 and 4 at 3.09 to 3.13 Å)", "B": "6 Rh (4 at 2.18 and 2 at 2.25 Å) and 3 Sc (1 at 2.71 and 2 at 2.85 Å)"}, "lowest_mixture_of_other_formulas": [{"formula": "ScRh3B", "space_group": "Pm-3m", "share_of_atoms": 0.6, "formation_energy_eV_per_atom": -0.801, "structure_is_from": "the Materials Project"}, {"formula": "ScRh", "space_group": "Pm-3m", "share_of_atoms": 0.28, "formation_energy_eV_per_atom": -1.075, "structure_is_from": "the Materials Project"}, {"formula": "ScB2", "space_group": "P6/mmm", "share_of_atoms": 0.12, "formation_energy_eV_per_atom": -0.903, "structure_is_from": "the Materials Project"}], "energy_above_that_mixture_meV_per_atom": -53}, "measured": ["Measured at an unlisted temperature: a = 9.419 Å and c = 3.085 Å (Nagelschmitz et al., Zeitschrift für anorganische und allgemeine Chemie, 2001; COD 1510816). The relaxed volume is 0.8% larger. In the measured cell, the relaxed fractional coordinates put every atom within 0.01 Å of its measured place.", "Measured: volume 13.68 Å³/atom (diffraction)."], "notes_on_the_results": {"notes": ["The relaxed crystal is itself among the listed phases, one from the Materials Project, and the Materials Project or the COD lists a sample in its space group.", "No lower state came from starting with parallel or opposed spins."]}, "run_times": {"relaxation_and_ground_state": ["r²SCAN single point, 6 runs (20 atoms): from 13 s (112 k-points, light settings) to 32 s (112 k-points, spin-polarised, light settings) on 4 vCPUs (AMD EPYC), summing to 2.4 min.", "r²SCAN single point, 5 runs: from 10 s (20 atoms, 324 k-points) to 36 s (40 atoms, 56 k-points, spin-polarised, light settings) on 16 vCPUs (AMD EPYC), summing to 1.9 min.", "r²SCAN relaxation, 2 runs (20 atoms): 15 s (144 k-points, 5 steps) and 18 s (324 k-points, 4 steps) on 16 vCPUs (AMD EPYC).", "r²SCAN single point with band energies (20 atoms, 162 k-points, bands at 108 k-points): 14 s on 16 vCPUs (AMD EPYC).", "Together these used 52 vCPU-minutes."]}}